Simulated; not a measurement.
{"formula": "KScIn2Cl6", "space_group": "R-3", "property": "refractive index and optical absorption", "method": {"name": "r²SCAN+rVV10 by independent particles, moved to HSE06's gap, without excitons, local fields, phonons or spin–orbit coupling", "program": "dft", "known_error": "In our tests on 54 crystals with direct gaps over 1.2 eV, it missed the refractive index measured below the gap by 3% on average, while Abbe numbers were about a quarter too high, and absorption near the edge was often only half the measured."}, "notes": ["The onsets rest on HSE06's gap, which is too narrow in such halides, and leave out excitons, which lower a real edge and so take back part of that error. In our tests on five, that gap lay from 1.5 eV under the measured edge of absorption to 0.3 above it.", "Coordinates of k are in the reciprocal axes of the conventional cell.", "The remaining notes are on the crystal's structure and ground state.", "The gap of a halide in r²SCAN+rVV10 is typically 25 to 35% too narrow, by our tests."], "caution": "The crystal's structure or ground state is in some doubt; see the notes after the results.", "values": {"refractive_index_at_long_wavelengths": 1.91, "electronic_permittivity": 3.65, "refractive_index_at_589_nm": 1.98, "refractive_index_at_589_nm_by_polarisation": {"across c": 1.97, "along c": 1.99}, "birefringence_at_long_wavelengths": 0.022, "birefringence_at_589_nm": 0.025, "abbe_number": 19, "onset_of_direct_absorption_at_1_per_μm_eV": 4.1, "onset_above_band_gap_eV": 0.02, "onset_of_direct_absorption_at_10_per_μm_eV": 4.16, "direct_absorption_at_589_nm_per_μm": 0, "efficiency_of_an_ideal_solar_cell_0.5_μm_thick_by_direct_absorption_percent": 0.0}, "structure": {"cell": {"a": 7.92, "c": 16.117}, "sites": [["K", "3a", 0, 0, 0], ["Sc", "3b", 0, 0, 0.5], ["In", "6c", 0, 0, 0.2641], ["Cl", "18f", 0.0423, 0.2711, 0.5913]], "relaxed_in": "r²SCAN+rVV10", "starting_structure": "a calculated one from the Alexandria database"}, "ground_state": {"method": "r²SCAN+rVV10", "program": "dft", "energy_above_hull_meV_per_atom": 16, "magnetic_order": "none"}, "notes_on_the_results": {"notes": ["Every transition is moved up by 0.73 eV, which makes the least direct gap 4.09 eV, as in HSE06. That is also its band gap, to within 0.02 eV.", "The transition across r²SCAN+rVV10's least direct gap, at the zone-boundary point k = (0, 0, 1.5), is weak: its Kane energy 2|p|²/m is 0.16 eV, as a mean over polarisations (0.00 across c and 0.49 along c). That is summed over the 2 transitions within about 0.03 eV of the lowest. The first transition at that point whose mean Kane energy is 1 eV or more lies 0.79 eV higher. But absorption is strong just above that gap, so the transition across the least direct gap doesn't describe the edge.", "The polarisations' onsets lie close together: their spread, from where one reaches 1 per μm to where all do, is 0.02 eV.", "Up to 11 eV, the mean ε₂, smoothed by 0.1 eV, has peaks of 2.5 at 4.3 eV, 5.5 at 5.6 eV, 6.7 at 6.2 eV and 1.6 at 10.0 eV.", "The remaining notes are on the crystal's structure and ground state.", "The crystal's relaxation moved far from the starting structure.", "The crystal's relaxation began in space group R3 with 10 atoms in the primitive cell, and ended within 0.03 Å of the higher symmetry of space group R-3."]}, "run_times": {"this_property": ["HSE06 single point with band energies (10 atoms, 3×3×3 k-mesh, bands at 3 k-points): 24 s on 16 vCPUs (Intel Xeon).", "r²SCAN+rVV10 single point with independent-particle optics (10 atoms, 4×4×4 k-mesh, 101 bands, k·p interpolation between the k-points): 42 s on 4 vCPUs (Intel Xeon).", "r²SCAN+rVV10 single point with independent-particle optics (10 atoms, 4×4×4 k-mesh, 1 k-point for the optics, 28 empty bands): 28 s on 4 vCPUs (Intel Xeon).", "Together these used 11 vCPU-minutes."]}}